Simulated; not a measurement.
{"formula": "NiPtF6", "space_group": "P-31c", "property": "magnetic ordering temperature, exchange couplings and magnons", "method": {"name": "r²SCAN+U (U = 2.4 eV on Ni) fit to collinear orders' energies, with a classical Monte Carlo", "program": "The DFT code and UppASD 6.0.2", "known_error": "On oxides and fluorides with a U it was mostly too low, and came within a quarter of the measured ordering temperature for 7 of 9 in our first test but only 1 of 11 in a second, where it gave 0.1 to 2 times the measured one, and it was far too high for a ferromagnetic iodide."}, "notes": ["The couplings are from the energies of collinear orders, with the relaxed crystal held. 11 runs were made, in cells of up to 32 atoms. The k-meshes have 24 to 75 points.", "The Curie–Weiss temperature is much rougher than an ordering temperature, and can have the wrong sign where couplings compete.", "A coupling's neighbours are the number of such pairs that an atom of its first site has, on average.", "With the same couplings, quantum spins S would have mean-field and Curie–Weiss temperatures (S + 1)/S times as large as these classical ones.", "With a U the couplings and magnons may still be too strong. Classical spins order too low, which can hide that in the temperature.", "The values leave out spin–orbit coupling.", "The remaining notes are on the crystal's structure and ground state.", "In our tests on five chlorides and bromides, the gap in r²SCAN with a U was up to 1.5 eV too narrow. We have tested no fluoride, whose gap may be several eV too narrow.", "With spin–orbit coupling a gap in r²SCAN+U is usually too narrow, so it needn't be nearer the real one than the gap without.", "r²SCAN+U can choose the wrong magnetic order, or give one to a crystal that really has none."], "caution": "The crystal's structure or ground state is in some doubt; see the notes after the results.", "structure": {"cell": {"a": 4.856, "c": 9.187}, "sites": [["Ni", "2c", "1/3", "2/3", 0.25], ["Pt", "2b", 0, 0, 0], ["F", "12i", 0.0021, 0.3278, 0.1231]], "relaxed_in": "r²SCAN+U (U = 2.4 eV on Ni)", "starting_structure": "a calculated one from the Alexandria database"}, "values": {"curie_temperature_K": 9.7, "mean_field_temperature_K": 11, "curie_weiss_temperature_K": 11, "model_keeps_the_order": true, "magnon_bandwidth_meV": 4.9, "spin_wave_stiffness_meV_Å2": 19, "exchange_stiffness_pJ_per_m": 0.16, "mean_spins_with_what_they_induce_μB": {"Ni": 2.0}, "chief_couplings": [{"pair": "Ni–Ni", "distance_Å": 4.86, "neighbours": 6, "J_meV": 0.08}, {"pair": "Ni–Ni", "distance_Å": 5.38, "neighbours": 6, "J_meV": 0.17}, {"pair": "Ni–Ni", "distance_Å": 7.25, "neighbours": 6, "J_meV": 0.23}, {"pair": "Ni–Ni", "distance_Å": 9.19, "neighbours": 2, "J_meV": 0.0}]}, "measured": ["Measured on NiPtF6 (R-3): Curie temperature 8 K.", "Measured on NiPtF6 (LiSbF6 type, R-3): Curie-Weiss temperature 4 K."], "ground_state": {"method": "r²SCAN+U", "program": "dft", "energy_above_hull_meV_per_atom": 9, "magnetic_order": "ferromagnetic"}, "notes_on_the_results": {"notes": ["They are fitted to E = −Σ J e·e over pairs of unit vectors, so a positive J favours parallel spins. There are 4 couplings, out to 9.2 Å, which take in those of longer bonds. The fit has no separate term for 3 bonds within that reach, the shortest at 8.41 Å, so their couplings are either missing or taken in by others. The fit misses the energies by 0.00 meV per spin, where those energies span 2.4 meV per spin.", "All of one atom's couplings add up to: Ni +2.91 meV.", "In the model this order is stable against every small turn, so no spiral, canting or other order lies lower.", "The magnons are from linear spin-wave theory without anisotropy. Their stiffness is the geometric mean of three principal values that run from 16 to 26 meV Å².", "The remaining notes are on the crystal's structure and ground state.", "The crystal lies 9 meV per atom above another structure of this formula, a measured one (COD 1536617) in space group R-3."]}, "run_times": {"this_property": ["r²SCAN+U single point, 2 runs (16 atoms, 75 k-points, spin-polarised): 11 to 14 s each on 4 vCPUs (AMD EPYC).", "r²SCAN+U single point, 9 runs (32 atoms, spin-polarised): from 8 s (48 k-points) to 17 s (24 k-points) on 16 vCPUs (AMD EPYC), summing to 2.0 min.", "UppASD, classical Heisenberg Monte Carlo temperature scan with the model's ground state and spin waves (2 spins and 20 couplings per cell, supercells of some thousands of spins): 22 s on 16 vCPUs (AMD EPYC).", "Together these used 39 vCPU-minutes."]}}